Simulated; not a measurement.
{"material": "amorphous Zr₅₅Y₄₅ oxide", "nominal_atomic_percent": {"O": 63.96, "Y": 16.22, "Zr": 19.82}, "how_its_cells_were_made": "The learned potential PET-MAD-S 1.6 cooled 6 melts of about 99 atoms (starting temperature 4000 to 4400 K) at 96 to 820 K/ps, with its pressure corrected to DFT's, to 45% of their starting temperature, and then to 300 K in a few ps. VASP, in r²SCAN+rVV10 without spin, then relaxed each glass's atoms and volume at 0 K. Springs kept the hot anions from pairing. So fast a quench leaves more disorder than a real glass has, and the composition may really crystallise or unmix.", "remarks": ["Some of these results are doubtful; see the notes after them."], "cell": "Number 3 of 5. One cell's values scatter about the glass's.", "atoms_in_the_cell": {"O": 64, "Y": 16, "Zr": 20}, "structure": {"method": "A learned potential's quench, last relaxed in r²SCAN+rVV10 by our DFT code.", "cubic_cell_side_angstrom": 10.879, "positions_angstrom": {"O": [[1.51, 2.88, 8.4], [1.42, 5.15, 9.82], [8.4, 6.18, 6.92], [6.37, 0.73, 2.89], [2.09, 0.15, 8.61], [9.01, 7.8, 4.84], [3.36, 0.59, 2.91], [9.59, 7.15, 1.81], [9.56, 4.97, 0.18], [0.6, 2.4, 3.65], [3.27, 3.87, 6.5], [7.91, 9.07, 7.34], [9.74, 5.47, 3.89], [0.93, 3.53, 1.04], [3.31, 9.51, 6.01], [6.33, 9.0, 1.82], [6.66, 3.06, 7.02], [10.32, 10.38, 7.48], [3.74, 5.57, 8.82], [5.0, 0.23, 8.2], [3.55, 8.77, 3.58], [6.49, 2.12, 0.18], [5.3, 4.13, 4.76], [1.38, 5.78, 3.04], [10.2, 4.94, 8.43], [3.22, 8.39, 8.69], [7.5, 0.46, 6.11], [4.07, 6.22, 3.54], [5.07, 10.8, 0.73], [3.44, 3.37, 2.8], [9.89, 2.78, 6.86], [8.72, 7.53, 9.52], [5.82, 9.18, 4.7], [6.6, 3.31, 2.54], [0.1, 9.38, 10.47], [8.71, 1.42, 1.06], [8.34, 3.18, 9.46], [6.53, 5.24, 8.49], [2.8, 1.65, 0.3], [9.63, 10.2, 3.17], [0.69, 4.7, 5.55], [4.57, 4.18, 0.62], [4.92, 1.06, 5.59], [6.84, 5.29, 0.7], [0.99, 8.54, 3.0], [7.15, 10.68, 9.75], [6.1, 7.58, 9.89], [9.02, 1.73, 4.41], [2.72, 9.22, 0.22], [0.7, 0.42, 1.66], [10.69, 1.11, 9.64], [0.88, 7.02, 0.51], [6.85, 6.32, 3.09], [0.83, 7.25, 8.4], [2.55, 6.7, 5.84], [4.57, 2.97, 8.64], [5.35, 8.44, 7.3], [8.63, 9.43, 0.69], [3.96, 6.76, 0.42], [5.9, 6.35, 6.07], [9.4, 3.52, 2.36], [0.49, 9.05, 5.52], [1.55, 0.9, 6.06], [8.17, 4.16, 5.37]], "Y": [[9.11, 9.79, 9.26], [9.17, 9.86, 5.55], [0.31, 7.06, 4.68], [7.55, 7.43, 1.05], [4.78, 9.5, 9.75], [6.47, 1.82, 8.91], [10.65, 3.29, 9.96], [1.62, 9.16, 7.41], [1.57, 5.09, 7.51], [4.87, 1.99, 1.58], [2.79, 4.65, 4.49], [2.97, 3.57, 10.06], [2.67, 7.38, 2.13], [6.76, 2.2, 4.79], [1.98, 10.24, 4.33], [3.44, 1.54, 7.18]], "Zr": [[0.3, 1.32, 7.59], [2.48, 7.09, 9.91], [4.29, 7.78, 5.41], [7.89, 6.19, 4.83], [5.43, 4.96, 2.66], [7.91, 3.46, 0.87], [10.04, 3.53, 4.82], [7.0, 7.38, 7.9], [8.42, 4.23, 7.59], [1.57, 10.82, 10.57], [10.38, 6.49, 9.79], [5.05, 10.04, 2.96], [9.86, 1.26, 2.68], [10.47, 8.97, 1.59], [5.18, 4.46, 6.89], [1.96, 2.14, 2.18], [7.17, 10.86, 0.91], [10.6, 5.22, 1.97], [5.35, 5.64, 10.16], [5.86, 10.31, 6.45]]}}, "density": {"method": "The volume that VASP's r²SCAN+rVV10 gave after the learned potential's quench.", "known_error": "It was 4% from the measured density (root mean square) in 45 oxide glasses and dense films.", "g_per_cm3": 5.51}, "thermal_conductivity": {"method": "Calculated by the harmonic theory of Allen and Feldman, in r²SCAN+rVV10 without spin, by our plane-wave PAW DFT code. That relaxed the cell's atoms again at its volume, to 0.003 eV/Å, and found its force constants by perturbation theory, at 500 eV and Γ. They were interpolated to 4×4×4 wavevectors, with the long-ranged forces of the Born charges. A mode's diffusivity sums its couplings to the others by the heat flux, and we gave that sum's delta function a Gaussian's standard deviation of 1.1 meV, which is four spacings of the lower half of the modes. The modes have Bose–Einstein statistics, and the structure is frozen at every temperature. Anharmonicity, the long free paths of sound waves, any electrons' heat and a film's interfaces are left out.", "known_error": "It usually reads low, and it failed its check on films. For about 55 bulk oxide glasses at room temperature, it gave a median 0.8 of the measured value, and 0.65 to 1.1 for eight in ten. About a quarter of those were measured as diffusivities, which we multiplied by our own heat capacities. For 19 oxide and nitride films the median was 0.8 too, but that range was 0.5 to 1.6, and it predicted the changes between one laboratory's films no better than assuming none. In–Zn and In–Ga–Zn oxides read 0.45 to 0.75, and no oxide of Hf or Zr could be checked. Other temperatures are nearly unchecked, and the cold values can be much lower still, as Si₃N₄'s was at 100 K.", "at_300_k_w_per_m_k": 0.99, "along_x_y_and_z_at_300_k_w_per_m_k": [1.0, 1.02, 0.948], "by_temperature_w_per_m_k": {"100 K": 0.487, "150 K": 0.691, "200 K": 0.831, "250 K": 0.925, "300 K": 0.99, "400 K": 1.07, "500 K": 1.11, "600 K": 1.13}}, "dielectric_response": {"method": "Perturbation theory in r²SCAN+rVV10 by our DFT code, on a shifted 2×2×2 mesh, with the ions' part from the harmonic modes at Γ. One soft mode can dominate that part in a cell.", "known_error": "These weren't themselves checked against measurements. In 356 oxide cells both constants were a median 2% above those of a method in VASP, whose static constant erred by about 25% against measured oxides. That one was 1.6 to 1.8 times too high for five of nine films with much La or Zr, and only 0.4 to 0.6 of the four highest measured constants, those of Nb₂O₅, SrTa₂O₆, LaLuO₃ and a bismuth borate.", "electronic_dielectric_constant": 4.47, "static_dielectric_constant": 22.9, "mean_born_charges_e": {"O": -2.53, "Y": 3.87, "Zr": 4.98}}, "notes_on_the_results": {"remarks": ["3 of the 6 melts showed Bragg peaks at first, and ended amorphous only when cooled again, faster.", "1 of the 6 melts ended with crystallites or stacked layers, and is left out."]}, "run_times": ["r²SCAN+rVV10 relaxation, perturbation theory with a field and Allen–Feldman sums in our DFT code (100 atoms): 569 s on 16 vCPUs (AMD EPYC)."]}